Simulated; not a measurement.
{"formula": "Ti2VO4", "space_group": "Fdd2", "property": "phonon spectrum", "method": {"name": "harmonic phonons by finite displacements in r²SCAN+U", "program": "The DFT code for the forces and phonopy 4.13 for the interpolation, with our own scripts for the force constants and sums", "known_error": "In our tests of r²SCAN on magnetic insulators, mostly with a U, the highest optical frequency at Γ, without any longitudinal shift, was typically 1% from the measured one and at worst 35% (17 crystals), and the entropy, which lacks the spins' part, up to 22% too low (4)."}, "notes": ["The force constants are from frozen waves at 5 distinct wavevectors, on a superlattice that is at least 11 Å across.", "The LO–TO splitting is from Born charges and ε∞ found by perturbation theory with PBEsol+U, on the crystal as relaxed in PBEsol+U, with a U of 4 eV on Ti and 2.4 eV on V, so the longitudinal modes and the highest frequency are less sure than the rest.", "The optical frequencies at Γ are without the shift of the longitudinal modes.", "The sums over the modes are given whether or not the crystal survives to each temperature, and leave out anharmonicity, thermal expansion and the spins' part.", "The forces are those of its calculated ferrimagnetic order at 0 K.", "An instability between the calculated wavevectors could be missed, as could a weak one to a uniform strain.", "The Debye temperature is that of a Debye spectrum with the same mean frequency, and can lie far from the usual one, which rests on the sound waves.", "The dispersion's lines are in the reciprocal axes of the conventional cell, and run from Γ up to the wave that doubles the primitive cell. A point with * is interpolated, which is least sure for the lowest branches, and can make a real mode imaginary. At ζ = 0 the longitudinal modes have their shift for that direction.", "Wavevectors q are in the reciprocal axes of the conventional cell.", "The remaining notes are on the crystal's structure and ground state.", "In our tests on oxides, the gap in r²SCAN with a U missed measured ones by 0.5 eV on average, and was about as often too wide as too narrow.", "r²SCAN+U can choose the wrong magnetic order, or give one to a crystal that really has none."], "caution": "The crystal's structure or ground state is in some doubt; see the notes after the results.", "structure": {"cell": {"a": 9.823, "b": 9.999, "c": 6.056}, "sites": [["Ti", "16b", 0.027, 0.2547, 0], ["V", "8a", 0, 0, 0.2346], ["O", "16b", 0.1025, 0.3315, 0.2665], ["O", "16b", 0.1226, 0.3312, 0.7272]], "relaxed_in": "r²SCAN+U (U = 1.4 eV on Ti and 1 eV on V)", "starting_structure": "a calculated one from the Alexandria database"}, "values": {"has_imaginary_modes": false, "highest_frequency_cm-1": 705, "optical_frequencies_at_gamma_cm-1": [154, 171, 186, 193, 215, 225, 228, 229, 258, 265, 271, 293, 306, 308, 337, 337, 345, 354, 356, 386, 394, 407, 419, 422, 431, 435, 441, 464, 470, 486, 514, 528, 543, 545, 552, 554, 572, 612, 620], "highest_longitudinal_frequency_at_gamma_cm-1": 705, "frequencies_at_zone_boundary_cm-1": {"q = (1/2, 1/2, 1/2)": [113, 130, 153, 171, 182, 196, 202, 204, 234, 239, 253, 264, 272, 278, 291, 296, 306, 309, 318, 345, 352, 359, 380, 386, 391, 411, 423, 434, 441, 457, 474, 491, 498, 507, 536, 540, 548, 556, 576, 604, 616, 655], "q = (0, 1, 0)": [124, 124, 140, 140, 189, 189, 209, 209, 214, 214, 239, 239, 258, 258, 305, 305, 323, 323, 338, 338, 368, 368, 391, 391, 407, 407, 443, 443, 467, 467, 473, 473, 494, 494, 538, 538, 566, 566, 584, 584, 601, 601], "q = (1, 0, 0)": [129, 129, 157, 157, 166, 166, 196, 196, 220, 220, 239, 239, 258, 258, 265, 265, 325, 325, 347, 347, 362, 362, 399, 399, 424, 424, 435, 435, 448, 448, 473, 473, 507, 507, 533, 533, 552, 552, 576, 576, 650, 650], "q = (0, 0, 1)": [151, 151, 161, 161, 165, 165, 196, 196, 212, 212, 219, 219, 272, 272, 273, 273, 322, 322, 329, 329, 361, 361, 374, 374, 422, 422, 448, 448, 467, 467, 467, 467, 500, 500, 526, 526, 556, 556, 594, 594, 629, 629]}, "dispersion_cm-1": {"(ζ, 0, 0)": {"ζ = 0": [0, 0, 0, 154, 171, 186, 193, 218, 225, 228, 229, 265, 267, 271, 293, 306, 309, 337, 344, 345, 354, 386, 394, 398, 407, 422, 422, 431, 435, 462, 470, 486, 493, 514, 528, 543, 552, 554, 563, 572, 620, 688], "ζ = 1/2*": [74, 77, 129, 159, 165, 183, 202, 207, 213, 224, 233, 243, 246, 270, 284, 300, 305, 343, 345, 351, 366, 371, 392, 392, 416, 425, 427, 436, 442, 450, 474, 478, 499, 512, 529, 538, 550, 557, 564, 581, 627, 676], "ζ = 1": [129, 129, 157, 157, 166, 166, 196, 196, 220, 220, 239, 239, 258, 258, 265, 265, 325, 325, 347, 347, 362, 362, 399, 399, 424, 424, 435, 435, 448, 448, 473, 473, 507, 507, 533, 533, 552, 552, 576, 576, 650, 650]}, "(0, ζ, 0)": {"ζ = 0": [0, 0, 0, 154, 171, 191, 193, 215, 225, 229, 231, 258, 265, 271, 293, 308, 336, 337, 337, 345, 354, 356, 387, 394, 410, 419, 431, 435, 441, 464, 470, 486, 493, 521, 528, 543, 545, 554, 572, 612, 620, 623], "ζ = 1/2*": [66, 76, 111, 160, 173, 185, 198, 218, 221, 223, 232, 251, 263, 267, 295, 303, 328, 332, 339, 339, 363, 365, 390, 396, 402, 409, 438, 443, 450, 466, 468, 485, 489, 512, 529, 544, 551, 562, 574, 605, 611, 613], "ζ = 1": [124, 124, 140, 140, 189, 189, 209, 209, 214, 214, 239, 239, 258, 258, 305, 305, 323, 323, 338, 338, 368, 368, 391, 391, 407, 407, 443, 443, 467, 467, 473, 473, 494, 494, 538, 538, 566, 566, 584, 584, 601, 601]}, "(0, 0, ζ)": {"ζ = 0": [0, 0, 0, 156, 171, 186, 193, 215, 225, 228, 231, 258, 265, 271, 306, 308, 319, 337, 337, 345, 356, 366, 386, 394, 407, 419, 422, 435, 441, 457, 464, 474, 486, 514, 543, 545, 551, 552, 572, 612, 620, 705], "ζ = 1/2*": [105, 106, 165, 173, 174, 192, 199, 205, 235, 243, 249, 268, 271, 281, 282, 293, 306, 306, 321, 347, 351, 351, 386, 386, 388, 406, 429, 432, 434, 464, 471, 487, 497, 507, 535, 538, 545, 569, 569, 604, 611, 680], "ζ = 1": [151, 151, 161, 161, 165, 165, 196, 196, 212, 212, 219, 219, 272, 272, 273, 273, 322, 322, 329, 329, 361, 361, 374, 374, 422, 422, 448, 448, 467, 467, 467, 467, 500, 500, 526, 526, 556, 556, 594, 594, 629, 629]}}, "density_of_states": {"bin_width_cm-1": 40, "percent_of_modes": [0, 1, 2, 4, 10, 9, 8, 7, 9, 8, 8, 8, 7, 8, 5, 4, 2, 0]}, "mean_frequency_cm-1": 365, "mean_frequency_by_element_cm-1": {"Ti": 270, "V": 277, "O": 435}, "debye_temperature_of_the_mean_frequency_K": 701, "widest_gap_cm-1": 0, "zero_point_energy_meV_per_atom": 67.9, "vibrational_free_energy_meV_per_atom": {"50 K": 68, "100 K": 67, "200 K": 61, "298 K": 47, "600 K": -30, "1000 K": -188}, "vibrational_entropy_J_per_K_mol_atoms": {"50 K": 0.4, "100 K": 2.7, "200 K": 9.8, "298 K": 16.5, "600 K": 31.6, "1000 K": 43.7}, "isochoric_heat_capacity_J_per_K_mol_atoms": {"50 K": 1.3, "100 K": 6.0, "200 K": 14.6, "298 K": 19.1, "600 K": 23.2, "1000 K": 24.3}, "isochoric_specific_heat_at_298_K_J_per_g_K": 0.633, "mean_on_site_force_constant_N_per_m": {"Ti": 244, "V": 274, "O": 193}, "rms_displacement_along_one_axis_at_298_K_Å": {"Ti": 0.063, "V": 0.062, "O": 0.071}, "rms_displacement_along_one_axis_at_0_K_Å": {"Ti": 0.04, "V": 0.038, "O": 0.053}, "rms_displacement_by_axis_at_298_K_Å": {"Ti": {"a": 0.064, "b": 0.069, "c": 0.056}, "V": {"a": 0.057, "b": 0.064, "c": 0.063}, "O": {"a": 0.073, "b": 0.073, "c": 0.067}}}, "ground_state": {"method": "r²SCAN+U", "program": "dft", "energy_above_hull_meV_per_atom": 49, "magnetic_order": "ferrimagnetic"}, "notes_on_the_results": {"notes": ["The zone's boundary is listed only where a wave doubles the cell. The softest mode there has 44% of its kinetic energy on Ti, 32% on V and 24% on O. Ti moves furthest.", "The spectrum has no gap wider than 6 cm⁻¹.", "The remaining notes are on the crystal's structure and ground state.", "The lowest calculated mixture of competing phases rests on the fitted energy of V, with which that metal's compounds are usually off by 0.1 eV for each of its atoms, and seldom by over 0.3. Alloys and other metal-rich compounds of V are left out in r²SCAN+U, and one of them might lower the mixture."]}, "run_times": {"this_property": ["r²SCAN+U single point, 100 runs (spin-polarised): from 25 s (14 atoms, 360 k-points) to 3.6 min (28 atoms, 180 k-points) on 16 vCPUs (AMD EPYC), summing to 3.2 h.", "PBEsol+U single point, 4 runs (14 atoms, spin-polarised): from 7 s (4×4×4 k-mesh) to 12 s (32 k-points, light settings) on 4 vCPUs, summing to 38 s.", "PBEsol+U single point (14 atoms, 256 k-points, spin-polarised): 10 s on 16 vCPUs (AMD EPYC).", "PBEsol+U search for the lowest filling of the orbitals, 2 runs (14 atoms, 3×3×3 k-mesh, spin-polarised, light settings): 8 to 28 s each on 4 vCPUs.", "PBEsol+U relaxation (14 atoms, 5×5×5 k-mesh, spin-polarised, 6 steps): 44 s on 4 vCPUs (Intel Xeon).", "PBEsol+U single point with band energies, 2 runs (14 atoms, 256 k-points, spin-polarised): 45 s (bands at 22 k-points) and 58 s (bands at 136 k-points) on 4 vCPUs (Intel Xeon).", "PBEsol+U single point with band energies (14 atoms, 256 k-points, bands at 15 k-points, spin-polarised): 27 s on 16 vCPUs (Intel Xeon).", "PBEsol+U DFPT permittivity and Born charges with their ground state (14 atoms, 96 k-points, 384-point k-mesh for the field's response in a reduced basis, spin-polarised): 88 s on 16 vCPUs (AMD EPYC).", "phonopy, phonon spectrum and thermal properties from given force constants (14 atoms): 5 s on 4 vCPUs (AMD EPYC).", "phonopy, phonon density of states from given force constants (14 atoms): 3 s on 4 vCPUs (AMD EPYC).", "phonopy, phonon dispersion from given force constants (14 atoms): 2 s on 4 vCPUs (AMD EPYC).", "Together these used 51 vCPU-hours."]}}